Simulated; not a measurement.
{"formula": "C16H18N4O2", "space_group": "P-1", "property": "refractive index and optical absorption", "method": {"name": "r²SCAN+rVV10 by independent particles, moved to HSE06's gap, without excitons, local fields, phonons or spin–orbit coupling", "program": "dft", "known_error": "In our tests on three crystals of molecules or rare-gas atoms the refractive index was 6 to 9% too high, partly because their relaxed cells are denser than the measured ones."}, "notes": ["Local fields, which are strong in a molecule or a molecular ion, would lower the index most along its bonds, and can halve the birefringence, though they hardly changed a carbonate's.", "The onsets rest on HSE06's gap, which is too narrow in such crystals, and leave out excitons, which lower a real edge and so take back much of that error, or reverse it. In our two tests, that gap lay 0.3 and 0.4 eV above the measured edge of absorption.", "Coordinates of k are in the reciprocal axes of the conventional cell.", "The remaining notes are on the crystal's structure and ground state.", "In a crystal of molecules, the gap in r²SCAN+rVV10 was typically 35 to 45% narrower than by G₀W₀ in our tests."], "values": {"refractive_index_at_long_wavelengths": 1.75, "electronic_permittivity": 3.07, "refractive_index_at_589_nm": 1.79, "refractive_index_at_589_nm_by_polarisation": {"at 14° from b": 1.55, "at 26° from a": 1.88, "at 26° from c": 1.91}, "birefringence_at_long_wavelengths": 0.318, "birefringence_at_589_nm": 0.353, "abbe_number": 29, "onset_of_direct_absorption_at_1_per_μm_eV": 4.81, "onset_above_band_gap_eV": 0.16, "onset_of_direct_absorption_at_10_per_μm_eV": 5.09, "direct_absorption_at_589_nm_per_μm": 0, "efficiency_of_an_ideal_solar_cell_0.5_μm_thick_by_direct_absorption_percent": 0.0}, "structure": {"cell": {"a": 5.197, "b": 7.025, "c": 9.593, "alpha": 82.39, "beta": 76.97, "gamma": 82.19}, "sites": [["C", "2i", 0.0242, 0.2769, 0.3081], ["C", "2i", 0.0234, 0.7588, 0.4021], ["C", "2i", 0.0549, 0.7793, 0.2416], ["C", "2i", 0.203, 0.6511, 0.5985], ["C", "2i", 0.2152, 0.171, 0.5131], ["C", "2i", 0.2371, 0.1851, 0.3656], ["C", "2i", 0.3798, 0.7739, 0.0129], ["C", "2i", 0.3981, 0.5709, 0.9687], ["H", "2i", 0.0329, 0.2934, 0.1932], ["H", "2i", 0.2022, 0.5184, 0.0024], ["H", "2i", 0.2345, 0.8725, 0.9646], ["H", "2i", 0.3711, 0.5718, 0.6381], ["H", "2i", 0.3764, 0.1081, 0.5644], ["H", "2i", 0.4172, 0.1259, 0.2961], ["H", "2i", 0.4552, 0.7557, 0.2232], ["H", "2i", 0.4497, 0.5788, 0.8512], ["H", "2i", 0.4275, 0.1697, 0.0225], ["O", "2i", 0.1405, 0.1996, 0.815], ["N", "2i", 0.2304, 0.672, 0.4558], ["N", "2i", 0.3069, 0.7755, 0.1679]], "relaxed_in": "r²SCAN+rVV10", "starting_structure": "a measured one from the Crystallography Open Database"}, "ground_state": {"method": "r²SCAN+rVV10", "program": "dft", "energy_above_hull_meV_per_atom": 162, "magnetic_order": "none"}, "notes_on_the_results": {"notes": ["Every transition is moved up by 1.15 eV, which makes the least direct gap 4.70 eV, as in HSE06. The band gap in HSE06 is 4.65 eV, and without phonons nothing is absorbed between the two.", "The transition across r²SCAN+rVV10's least direct gap, at the zone-boundary point k = (0, 0.5, 0), is forbidden or nearly so: its Kane energy 2|p|²/m is under 0.01 eV. The first transition at that point whose mean Kane energy is 1 eV or more lies 1.02 eV higher.", "Some polarisation reaches 1 per μm at 4.79 eV, and at 5.15 eV all of them do, a spread of 0.36 eV. The first polarisation lies nearly perpendicular to the ab plane and the last at 28° from b, 77° apart.", "Up to 12 eV, the mean ε₂, smoothed by 0.1 eV, has 5 peaks, of which the lowest in energy and the most prominent are 4.7 at 5.9 eV, 4.4 at 6.5 eV, 3.2 at 7.2 eV and 1.2 at 8.0 eV.", "The remaining notes are on the crystal's structure and ground state.", "Its volume ends 8% smaller than in the measured structure from which it began. The calculation leaves out thermal and zero-point expansion."]}, "run_times": {"this_property": ["HSE06 single point with band energies (40 atoms, 18 k-points, bands at 6 k-points): 17 s on 16 vCPUs (AMD EPYC).", "r²SCAN+rVV10 single point with independent-particle optics (40 atoms, 60 k-points, 30-point k-mesh for the optics, 145 bands, k·p interpolation between the k-points): 28 s on 16 vCPUs (AMD EPYC).", "r²SCAN+rVV10 single point with independent-particle optics (40 atoms, 60 k-points, 1 k-point for the optics, 58 empty bands): 24 s on 16 vCPUs (AMD EPYC).", "Together these used 18 vCPU-minutes."]}}